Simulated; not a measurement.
{"formula": "LaPd2Ge2", "space_group": "I4/mmm", "property": "surface energy and work function", "of": {"face": "(1 0 3)", "termination": "Pd, with Ge at 0.33 Å beneath it as cut"}, "method": {"name": "r²SCAN on a slab", "program": "dft", "known_error": "In our r²SCAN tests, work functions were 0.2 eV too low on average and up to 0.7 (37 faces of 16 crystals), and five elements' mean surface energies within 21% of measurement; compounds' are untested."}, "notes": ["The surface stress is rough: in our test on one face of a metal, it went from 0.8 to 1.9 N/m with the mesh and the thickness.", "The slab is bare and stoichiometric. A learned potential (PET-OMat) chose its cut and starting positions, from which r²SCAN relaxed it. A reconstruction may have been missed, and no other thickness was tried."], "caution": "The crystal's structure or ground state is in some doubt; see the notes after the results.", "values": {"surface_energy_J_per_m2": 0.99, "work_function_eV": 3.86, "tensile_surface_stress_averaged_over_directions_N_per_m": 0.8, "outer_atoms_move_out_from_slab_middle_A": {"Pd": -0.4}}, "structure": {"cell": {"a": 4.387, "c": 10.113}, "sites": [["La", "2a", 0, 0, 0], ["Pd", "4d", 0, 0.5, 0.25], ["Ge", "4e", 0, 0, 0.3758]], "relaxed_in": "r²SCAN", "starting_structure": "a calculated one from the Materials Project", "slab": {"atoms": 30, "thickness_A": 16.0, "surface_cell": {"a": 4.39, "b": 8.58, "gamma": 104.8}}}, "ground_state": {"method": "r²SCAN", "program": "dft", "energy_above_hull_meV_per_atom": 0, "magnetic_order": "none"}, "notes_on_the_results": {"notes": ["The cut breaks 16.5 La–Pd (3.35 Å), 11.0 La–Ge (3.35 Å), 5.5 Pd–Ge (2.54 Å), 5.5 Pd–Pd (3.10 Å) and 2.7 Ge–Ge (2.51 Å) bonds per nm², for the two new faces together.", "The remaining notes are on the crystal's structure and ground state.", "Learned potentials relaxed some other structures of this formula and put them higher, and DFT didn't calculate them, so one may still be lower."]}, "run_times": {"this_property": ["The learned potential PET-OMat, first guess at the structure, which DFT may not use (5 atoms): 9 s on 4 vCPUs (AMD EPYC).", "The learned potential PET-OMat, screening and relaxations of candidate slabs, 3 runs (at most 112 atoms): from 27 s (1 face) to 2.5 min (13 faces) on 16 vCPUs, summing to 3.5 min.", "r²SCAN relaxation in a fixed cell, 5 runs (cell with vacuum): from 21 s (15 atoms, 81 k-points, 5 steps) to 88 s (40 atoms, 36 k-points, 5 steps) on 16 vCPUs (AMD EPYC), summing to 5.0 min.", "r²SCAN single point, 6 runs: from 21 s (10 atoms, 1,183 k-points) to 69 s (30 atoms, 91 k-points, cell with vacuum) on 16 vCPUs (AMD EPYC), summing to 4.6 min.", "r²SCAN single point, 4 runs: from 19 s (5 atoms, 13×13×13 k-mesh) to 70 s (5 atoms, 2,275 k-points) on 4 vCPUs (AMD EPYC), summing to 3.3 min.", "Together these used 3.7 vCPU-hours.", "These runs were for 5 cuts of its faces together."]}}